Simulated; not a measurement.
{"formula": "La8Co3Rh2", "space_group": "C2/m", "property": "Bader charges", "method": {"name": "r²SCAN, with Bader's analysis of the density", "program": "our DFT code", "known_error": "In our tests on over 100 crystals, our DFT code's and VASP's mean charges of an element differed by 0.01 e in the median, and by about 0.3 e at most, in perchlorates, where our DFT code's match a calculation with all the electrons."}, "notes": ["Sites are numbered by element in the order of the structure's list, and are given only where an element's atoms differ by 0.05 e or more.", "A Bader charge is not an oxidation state: in a salt it's usually smaller, and in an alloy it also counts how the atoms share the space.", "Our own script averages the atoms' charges, and gives any maximum of the density on a bond between two like atoms of a non-metal or metalloid to those atoms.", "Electrons between the atoms, as in an electride, count as an atom's unless the density has a maximum there.", "The remaining notes are on the crystal's structure and ground state.", "r²SCAN puts the magnetic metals Cr, Fe and Co too low in energy beside many of their compounds, so one that has been made can seem unstable, most of all where that element is among its competing phases."], "structure": {"cell": {"a": 13.1, "b": 8.351, "c": 6.907, "beta": 90.57}, "sites": [["La", "4i", 0.1091, 0, 0.6754], ["La", "4i", 0.3901, 0, 0.3438], ["La", "8j", 0.1282, 0.2432, 0.1665], ["Co", "2a", 0, 0, 0], ["Co", "4h", 0, 0.2644, 0.5], ["Rh", "4i", 0.2546, 0, 0.0089]], "relaxed_in": "r²SCAN", "starting_structure": "a calculated one from the Alexandria database"}, "values": {"mean_charges_e": {"La": 1.0, "Co": -1.49, "Rh": -1.78}, "charges_of_unlike_sites_e": {"La1": 0.97, "La2": 0.89, "La3": 1.08, "Co1": -1.32, "Co2": -1.58}, "mean_basin_volumes_Å3": {"La": 29.3, "Co": 25.9, "Rh": 32.9}}, "ground_state": {"method": "r²SCAN", "program": "our DFT code", "energy_above_hull_meV_per_atom": 120, "magnetic_order": "none"}, "run_times": {"this_property": ["Our DFT code, r²SCAN single point with Bader charges (13 atoms, 240 k-points): 51 s on 16 vCPUs (AMD EPYC)."]}}